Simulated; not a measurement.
{"formula": "Sr2Si", "space_group": "Pnma", "property": "infrared spectrum", "method": {"name": "r²SCAN, from the harmonic vibrations at Γ and the Born charges", "program": "dft", "known_error": "In our tests of r²SCAN on 200 measured infrared and Raman lines of 41 crystals, half of the frequencies were within 1.6% and nine in ten within 7%, soft ones worst, but no intensity was compared with a measurement."}, "notes": ["By symmetry, the optical modes are 6Ag + 3B1g + 6B2g + 3B3g, seen in Raman spectra alone; 5B1u + 2B2u + 5B3u, seen in infrared spectra alone; and 3Au, seen in neither.", "The lines are at their harmonic, transverse frequencies. Stability away from Γ wasn't calculated. Intensities are areas, averaged over directions and for a mole of the formula as it's written. A relative one has the largest as 100, and is null where symmetry forbids the line. Brackets give the direction of the field that is absorbed. Only the main shares of the kinetic energy are given. A line with no motion named may still stretch bonds."], "caution": "Some of these results are doubtful; see the notes after them.", "structure": {"cell": {"a": 8.132, "b": 5.142, "c": 9.58}, "sites": [["Sr", "4c", 0.0187, 0.25, 0.1739], ["Sr", "4c", 0.1506, 0.25, 0.5785], ["Si", "4c", 0.2532, 0.25, 0.8985]], "relaxed_in": "r²SCAN", "starting_structure": "a measured one from the Crystallography Open Database"}, "values": {"infrared_active_lines": 12, "strongest_line_cm-1": 166, "its_intensity_km_per_mol": 550, "total_intensity_km_per_mol": 1816, "highest_polar_longitudinal_frequency_cm-1": 252, "lines": [{"frequency_cm-1": 61, "symmetry": "Au", "relative_intensity": null, "raman_active": false, "kinetic_energy": "Sr 89%"}, {"frequency_cm-1": 61, "symmetry": "B1u (∥ c)", "relative_intensity": 3, "raman_active": false, "kinetic_energy": "Sr 94%"}, {"frequency_cm-1": 64, "symmetry": "B3u (∥ a)", "relative_intensity": 3, "raman_active": false, "kinetic_energy": "Sr 95%"}, {"frequency_cm-1": 67, "symmetry": "B1g", "relative_intensity": null, "raman_active": true, "kinetic_energy": "Sr 96%"}, {"frequency_cm-1": 67, "symmetry": "Ag", "relative_intensity": null, "raman_active": true, "kinetic_energy": "Sr 95%"}, {"frequency_cm-1": 77, "symmetry": "Ag", "relative_intensity": null, "raman_active": true, "kinetic_energy": "Sr 99%"}, {"frequency_cm-1": 79, "symmetry": "B2g", "relative_intensity": null, "raman_active": true, "kinetic_energy": "Sr 100%"}, {"frequency_cm-1": 84, "symmetry": "B3g", "relative_intensity": null, "raman_active": true, "kinetic_energy": "Sr 97%"}, {"frequency_cm-1": 90, "symmetry": "Au", "relative_intensity": null, "raman_active": false, "kinetic_energy": "Sr 89%"}, {"frequency_cm-1": 98, "symmetry": "Ag", "relative_intensity": null, "raman_active": true, "kinetic_energy": "Sr 91%"}, {"frequency_cm-1": 99, "symmetry": "B3u (∥ a)", "relative_intensity": 5, "raman_active": false, "kinetic_energy": "Sr 97%"}, {"frequency_cm-1": 101, "symmetry": "B2u (∥ b)", "relative_intensity": 25, "raman_active": false, "kinetic_energy": "Sr 87%"}, {"frequency_cm-1": 105, "symmetry": "B2g", "relative_intensity": null, "raman_active": true, "kinetic_energy": "Sr 99%"}, {"frequency_cm-1": 105, "symmetry": "B3g", "relative_intensity": null, "raman_active": true, "kinetic_energy": "Sr 82%, Si 18%"}, {"frequency_cm-1": 111, "symmetry": "B2g", "relative_intensity": null, "raman_active": true, "kinetic_energy": "Sr 98%"}, {"frequency_cm-1": 117, "symmetry": "B1u (∥ c)", "relative_intensity": 7, "raman_active": false, "kinetic_energy": "Sr 92%"}, {"frequency_cm-1": 127, "symmetry": "B1g", "relative_intensity": null, "raman_active": true, "kinetic_energy": "Sr 85%, Si 15%"}, {"frequency_cm-1": 130, "symmetry": "B3u (∥ a)", "relative_intensity": 0, "raman_active": false, "kinetic_energy": "Sr 98%"}, {"frequency_cm-1": 130, "symmetry": "Ag", "relative_intensity": null, "raman_active": true, "kinetic_energy": "Sr 99%"}, {"frequency_cm-1": 136, "symmetry": "B1u (∥ c)", "relative_intensity": 0, "raman_active": false, "kinetic_energy": "Sr 100%"}, {"frequency_cm-1": 139, "symmetry": "B2g", "relative_intensity": null, "raman_active": true, "kinetic_energy": "Sr 97%"}, {"frequency_cm-1": 166, "symmetry": "B3u (∥ a)", "relative_intensity": 100, "raman_active": false, "kinetic_energy": "Si 80%, Sr 20%", "motion": "stretches Sr–Si"}, {"frequency_cm-1": 175, "symmetry": "B1u (∥ c)", "relative_intensity": 17, "raman_active": false, "kinetic_energy": "Si 90%", "motion": "stretches Sr–Si"}, {"frequency_cm-1": 179, "symmetry": "Ag", "relative_intensity": null, "raman_active": true, "kinetic_energy": "Si 96%", "motion": "stretches Sr–Si"}, {"frequency_cm-1": 183, "symmetry": "B2u (∥ b)", "relative_intensity": 90, "raman_active": false, "kinetic_energy": "Si 73%, Sr 27%", "motion": "stretches Sr–Si"}, {"frequency_cm-1": 187, "symmetry": "Au", "relative_intensity": null, "raman_active": false, "kinetic_energy": "Si 78%, Sr 22%", "motion": "stretches Sr–Si"}, {"frequency_cm-1": 190, "symmetry": "B1g", "relative_intensity": null, "raman_active": true, "kinetic_energy": "Si 81%, Sr 19%", "motion": "stretches Sr–Si"}, {"frequency_cm-1": 191, "symmetry": "B3g", "relative_intensity": null, "raman_active": true, "kinetic_energy": "Si 80%, Sr 20%", "motion": "stretches Sr–Si"}, {"frequency_cm-1": 204, "symmetry": "B2g", "relative_intensity": null, "raman_active": true, "kinetic_energy": "Si 98%", "motion": "stretches Sr–Si"}, {"frequency_cm-1": 205, "symmetry": "B1u (∥ c)", "relative_intensity": 79, "raman_active": false, "kinetic_energy": "Si 82%, Sr 18%", "motion": "stretches Sr–Si"}, {"frequency_cm-1": 213, "symmetry": "Ag", "relative_intensity": null, "raman_active": true, "kinetic_energy": "Si 87%", "motion": "stretches Sr–Si"}, {"frequency_cm-1": 234, "symmetry": "B2g", "relative_intensity": null, "raman_active": true, "kinetic_energy": "Si 96%", "motion": "stretches Sr–Si"}, {"frequency_cm-1": 235, "symmetry": "B3u (∥ a)", "relative_intensity": 2, "raman_active": false, "kinetic_energy": "Si 96%", "motion": "stretches Sr–Si"}]}, "ground_state": {"method": "r²SCAN", "program": "dft", "energy_above_hull_meV_per_atom": 0, "magnetic_order": "none"}, "notes_on_the_results": {"notes": ["The second strongest line, at 183 cm⁻¹, is 90% as strong as the strongest, so a small error could make them change places.", "The Born charges, as means over directions and each element's atoms, are 1.93 for Sr and −3.87 for Si.", "The remaining notes are on the crystal's structure and ground state.", "At its size, the gap in r²SCAN is typically 20 to 40% too narrow, by our tests, and can be under half the real one."]}, "run_times": {"this_property": ["r²SCAN DFPT Γ-point phonons, permittivity and Born charges with their ground state (12 atoms, 108 k-points, 108-point k-mesh for the density and further k-points of its own for the field's response): 5.6 min on 4 vCPUs (Intel Xeon 6975P-C)."]}}